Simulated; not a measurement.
{"formula": "Cs3Pr2DyS6", "space_group": "C2/m", "property": "electric field gradients and quadrupole couplings", "method": {"name": "r²SCAN+rVV10", "program": "our DFT code", "known_error": "In our tests on 74 crystals, 83 quadrupole couplings of various elements lay typically 10% from the measured ones, and within 25% four times in five, though small ones can be far off."}, "notes": ["The gradients are for atoms at rest. Vzz is the tensor's principal value of largest size. A coupling is the size of eQVzz/h, for the isotope's tabulated quadrupole moment Q (Stone, IAEA, INDC(NDS)-0833, 2021). A site's number counts its element's sites in the structure's order.", "Any hyperfine field from the 4f moments of Pr and Dy is left out.", "The remaining notes are on the crystal's structure and ground state.", "Pr and Dy are calculated as trivalent, with their 4f electrons held in the core, so those moments and levels are left out. Their PAW files are pslibrary's, regenerated with an added f projector that was set by agreement with VASP.", "The gap in r²SCAN+rVV10 is usually too narrow, but the 4f levels that are left out, above all Pr's and Tb's, can really lie inside a wide gap, and make the real one narrower still."], "structure": {"cell": {"a": 7.24, "b": 12.54, "c": 8.405, "beta": 106.68}, "sites": [["Cs", "2a", 0, 0, 0], ["Cs", "4g", 0, 0.3314, 0], ["Pr", "4h", 0, 0.1666, 0.5], ["Dy", "2d", 0, 0.5, 0.5], ["S", "4i", 0.2404, 0, 0.688], ["S", "8j", 0.2236, 0.3388, 0.6872]], "relaxed_in": "r²SCAN+rVV10", "starting_structure": "a calculated one from the Alexandria database"}, "values": {"sites": {"Cs1": {"Vzz_1e21_V_per_m2": -15.8, "asymmetry": 0.02, "isotope": "133Cs", "quadrupole_coupling_size_MHz": 1.31, "highest_NQR_line_MHz": 0.281}, "Cs2": {"Vzz_1e21_V_per_m2": -15.7, "asymmetry": 0.02, "isotope": "133Cs", "quadrupole_coupling_size_MHz": 1.3, "highest_NQR_line_MHz": 0.278}, "Pr": {"Vzz_1e21_V_per_m2": null}, "Dy": {"Vzz_1e21_V_per_m2": null}, "S1": {"Vzz_1e21_V_per_m2": 0.42, "asymmetry": 0.0, "Vzz_axis": "towards a neighbouring Dy", "isotope": "33S", "quadrupole_coupling_size_MHz": 0.713, "highest_NQR_line_MHz": 0.356}, "S2": {"Vzz_1e21_V_per_m2": 0.43, "asymmetry": 0.14, "Vzz_axis": "towards a neighbouring Dy", "isotope": "33S", "quadrupole_coupling_size_MHz": 0.715, "highest_NQR_line_MHz": 0.359}}}, "ground_state": {"method": "r²SCAN+rVV10", "program": "our DFT code", "energy_above_hull_meV_per_atom": 7, "magnetic_order_without_4f_moments": "none"}, "notes_on_the_results": {"notes": ["In 10²¹ V/m², Vzz comes out as +5.62 (asymmetry 0.03) at Pr and +3.32 (asymmetry 0.07) at Dy. That isn't given as a value, since the 4f electrons are frozen as a round shell, which leaves out their own gradient.", "By Löwdin's projections, S1's p orbital along the axis of Vzz holds 1.60 electrons, and the two across it 1.60 each on average; S2's p orbital along the axis of Vzz holds 1.60 electrons, and the two across it 1.60 each on average. These counts move charge from anions to cations, so they compare only between sites with like neighbours, and to about 0.03 electron. In our tests an imbalance of under 0.2 electron followed the gradient poorly."]}, "run_times": {"this_property": ["Our DFT code, r²SCAN+rVV10 single point with electric field gradients (12 atoms, 100 k-points): 9 s on 16 vCPUs (Intel Xeon).", "Our DFT code, r²SCAN+rVV10 single point (12 atoms, 100 k-points): 12 s on 16 vCPUs (Intel Xeon).", "Together these used 5.6 vCPU-minutes."]}}